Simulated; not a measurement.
{"formula": "GaBr3", "space_group": "P2_1/c", "property": "formation and cohesive energy", "units": {"formation energy": "eV per atom", "cohesive energy": "eV per atom"}, "notes": ["The measured volume is a single paper's, mostly at room temperature, and other papers' can differ from it by 1 or 2%.", "These energies are for 0 K, without zero-point motion, and without spin–orbit coupling unless their method names it.", "The starting structure is a measured one from the Crystallography Open Database, with 16 atoms in the primitive cell.", "A method without structure_from relaxed the crystal itself. Its time sums all of its runs on this crystal, with any search of magnetic orders. A method with structure_from starts from that ground state, whose runs its time leaves out, and so does one with relaxed_again_from, which then relaxes the crystal by its own method. Runs on elements and free atoms, which many crystals share, are mostly left out too. Machines differ, so like runs' times can differ severalfold. K-points are counted before symmetry."], "caution": "Some of these results are doubtful; see the notes after them.", "calculated": {"learned potentials": [{"method": "MACE-MPA-0 (a learned potential that was trained on PBE), at its own relaxed structure and not DFT's", "program": "UPET 0.3.1; MACE 0.3.16; ASE 3.30", "values": {"formation energy": -0.838}, "vCPU_hours": 0.33, "longest_run": "The learned potentials MACE-MPA-0, PET-MAD, PET-OMat and PET-OMATPES, relaxation in each (40 atoms): 82 s on 4 vCPUs (AMD EPYC)", "time_is_shared_with": ["PET-MAD", "PET-OMATPES", "PET-OMat"]}, {"method": "PET-MAD (a learned potential that was trained on r²SCAN), at its own relaxed structure and not DFT's", "program": "UPET 0.3.1; MACE 0.3.16; ASE 3.30", "values": {"formation energy": -0.936}, "vCPU_hours": 0.33, "longest_run": "The learned potentials MACE-MPA-0, PET-MAD, PET-OMat and PET-OMATPES, relaxation in each (40 atoms): 82 s on 4 vCPUs (AMD EPYC)", "time_is_shared_with": ["PET-OMATPES", "PET-OMat", "MACE-MPA-0"]}, {"method": "PET-OMat (a learned potential that was trained on PBE), at its own relaxed structure and not DFT's", "program": "UPET 0.3.1; MACE 0.3.16; ASE 3.30", "values": {"formation energy": -0.836}, "vCPU_hours": 0.33, "longest_run": "The learned potentials MACE-MPA-0, PET-MAD, PET-OMat and PET-OMATPES, relaxation in each (40 atoms): 82 s on 4 vCPUs (AMD EPYC)", "time_is_shared_with": ["PET-MAD", "PET-OMATPES", "MACE-MPA-0"]}, {"method": "PET-OMATPES (a learned potential that was trained on r²SCAN), at its own relaxed structure and not DFT's", "program": "UPET 0.3.1; MACE 0.3.16; ASE 3.30", "values": {"formation energy": -0.936}, "vCPU_hours": 0.33, "longest_run": "The learned potentials MACE-MPA-0, PET-MAD, PET-OMat and PET-OMATPES, relaxation in each (40 atoms): 82 s on 4 vCPUs (AMD EPYC)", "time_is_shared_with": ["PET-MAD", "PET-OMat", "MACE-MPA-0"]}], "the local density approximation": [{"method": "LDA", "program": "our DFT code", "notes": ["Its PAW files were made for PBE, and in tests two programs' LDA formation energies typically differed by 0.01 eV per atom, and by 0.02 in oxides."], "values": {"formation energy": -0.743}, "volume_above_measured_percent": -11.8, "vCPU_hours": 0.11, "longest_run": "Our DFT code, LDA relaxation (16 atoms, 24 k-points, 8 steps): 16 s on 4 vCPUs (AMD EPYC)"}], "GGAs": [{"method": "BLYP", "program": "our DFT code", "caution": "Some of these results are doubtful; see the notes after them.", "values": {"formation energy": -0.885}, "volume_above_measured_percent": 424.8, "vCPU_hours": 0.58, "longest_run": "Our DFT code, BLYP relaxation (16 atoms, 24 k-points, 26 steps): 3.5 min on 4 vCPUs (AMD EPYC)"}, {"method": "PBE", "program": "VASP 6.6.1", "caution": "Some of these results are doubtful; see the notes after them.", "values": {"formation energy": -0.833}, "volume_above_measured_percent": 34.9}, {"method": "PBE", "program": "our DFT code", "caution": "Some of these results are doubtful; see the notes after them.", "values": {"formation energy": -0.836}, "volume_above_measured_percent": 34.7, "vCPU_hours": 0.15, "longest_run": "Our DFT code, PBE relaxation (16 atoms, 24 k-points, 11 steps): 29 s on 4 vCPUs (AMD EPYC)"}, {"method": "PBEsol", "program": "our DFT code", "values": {"formation energy": -0.78}, "volume_above_measured_percent": 4.3, "vCPU_hours": 0.16, "longest_run": "Our DFT code, PBEsol relaxation (16 atoms, 24 k-points, 8 steps): 19 s on 4 vCPUs (AMD EPYC)"}, {"method": "PBEsol", "program": "VASP 6.6.1", "values": {"formation energy": -0.777}, "volume_above_measured_percent": 4.5}, {"method": "revPBE", "program": "our DFT code", "caution": "Some of these results are doubtful; see the notes after them.", "values": {"formation energy": -0.889}, "volume_above_measured_percent": 109.9, "vCPU_hours": 0.36, "longest_run": "Our DFT code, revPBE relaxation (16 atoms, 24 k-points, 21 steps): 93 s on 4 vCPUs (AMD EPYC)"}, {"method": "RPBE", "program": "our DFT code", "caution": "Some of these results are doubtful; see the notes after them.", "values": {"formation energy": -0.891}, "volume_above_measured_percent": 71.1, "vCPU_hours": 0.17, "longest_run": "Our DFT code, RPBE relaxation (16 atoms, 24 k-points, 12 steps): 34 s on 4 vCPUs (AMD EPYC)"}], "GGAs with dispersion forces": [{"method": "BEEF-vdW", "program": "VASP 6.6.1", "values": {"formation energy": -0.852}, "volume_above_measured_percent": 18.3}, {"method": "optB86b-vdW", "program": "VASP 6.6.1", "values": {"formation energy": -0.778}, "volume_above_measured_percent": -2.7}, {"method": "optB88-vdW", "program": "VASP 6.6.1", "values": {"formation energy": -0.787}, "volume_above_measured_percent": -2.1}, {"method": "PBE+D3", "program": "our DFT code", "values": {"formation energy": -0.789}, "volume_above_measured_percent": -0.5, "vCPU_hours": 0.11, "longest_run": "Our DFT code, PBE+D3 relaxation (16 atoms, 24 k-points, 7 steps): 15 s on 4 vCPUs (AMD EPYC)"}, {"method": "rev-vdW-DF2", "program": "VASP 6.6.1", "values": {"formation energy": -0.778}, "volume_above_measured_percent": -1.9}, {"method": "revPBE+D3", "program": "our DFT code", "values": {"formation energy": -0.793}, "volume_above_measured_percent": -3.0, "vCPU_hours": 0.12, "longest_run": "Our DFT code, revPBE+D3 relaxation (16 atoms, 24 k-points, 7 steps): 15 s on 4 vCPUs (AMD EPYC)"}, {"method": "rVV10", "program": "VASP 6.6.1", "values": {"formation energy": -0.75}, "volume_above_measured_percent": -3.3}, {"method": "vdW-DF-cx", "program": "VASP 6.6.1", "values": {"formation energy": -0.772}, "volume_above_measured_percent": -0.5}, {"method": "vdW-DF2", "program": "VASP 6.6.1", "values": {"formation energy": -0.783}, "volume_above_measured_percent": 7.5}, {"method": "vdW-DF3-opt2", "program": "VASP 6.6.1", "values": {"formation energy": -0.768}, "volume_above_measured_percent": -4.5}, {"method": "BEEF-vdW, with its ensemble's spread", "program": "VASP 6.6.1", "relaxed_again_from": "r²SCAN+rVV10", "uncertainty_of_the_calculation": {"formation energy": 0.07}, "values": {"formation energy": -0.852}}], "meta-GGAs": [{"method": "LAK", "program": "VASP 6.6.1", "values": {"formation energy": -0.951}, "volume_above_measured_percent": 0.3}, {"method": "MS2", "program": "VASP 6.6.1", "values": {"formation energy": -0.818}, "volume_above_measured_percent": 11.9}, {"method": "OFR2", "program": "VASP 6.6.1", "notes": ["In our tests this functional took one or more elements, which it isn't run on, to energies that seem too low by over 0.1 eV per atom. A compound could do the same."], "values": {"formation energy": -0.824}, "volume_above_measured_percent": -2.4}, {"method": "revTPSS", "program": "VASP 6.6.1", "notes": ["In our tests this functional took one or more elements, which it isn't run on, to energies that seem too low by over 0.1 eV per atom. A compound could do the same."], "caution": "Some of these results are doubtful; see the notes after them.", "values": {"formation energy": -0.855}, "volume_above_measured_percent": 62.6}, {"method": "r²SCAN", "program": "our DFT code", "values": {"formation energy": -0.941, "cohesive energy": 2.65}, "volume_above_measured_percent": 6.6, "vCPU_hours": 0.14, "longest_run": "Our DFT code, r²SCAN single point (16 atoms, 24 k-points, spin-polarised): 13 s on 4 vCPUs (AMD EPYC)"}, {"method": "r²SCAN", "program": "VASP 6.6.1", "values": {"formation energy": -0.939, "cohesive energy": 2.64}, "volume_above_measured_percent": 6.5}, {"method": "r²SCAN", "program": "ABINIT 10.8.3", "values": {"formation energy": -0.943}, "volume_above_measured_percent": 6.5}, {"method": "r²SCAN+D3", "program": "our DFT code", "values": {"formation energy": -0.922}, "volume_above_measured_percent": -1.2, "vCPU_hours": 0.17, "longest_run": "Our DFT code, r²SCAN+D3 single point (16 atoms, 24 k-points, spin-polarised): 13 s on 4 vCPUs (AMD EPYC)"}, {"method": "r²SCAN+D4", "program": "our DFT code", "values": {"formation energy": -0.922}, "volume_above_measured_percent": -0.3, "vCPU_hours": 0.14, "longest_run": "Our DFT code, r²SCAN+D4 single point (16 atoms, 24 k-points, spin-polarised): 12 s on 4 vCPUs (AMD EPYC)"}, {"method": "r²SCAN+rVV10", "program": "our DFT code", "values": {"formation energy": -0.912, "cohesive energy": 2.78}, "volume_above_measured_percent": -3.6, "vCPU_hours": 0.2, "longest_run": "Our DFT code, r²SCAN+rVV10 single point with band energies (16 atoms, 24 k-points, bands at 73 k-points): 10 s on 16 vCPUs (AMD EPYC)"}, {"method": "r²SCAN-L", "program": "VASP 6.6.1", "notes": ["In our tests this functional took one or more elements, which it isn't run on, to energies that seem too low by over 0.1 eV per atom. A compound could do the same."], "values": {"formation energy": -0.883}, "volume_above_measured_percent": 5.2}, {"method": "SCAN", "program": "VASP 6.6.1", "values": {"formation energy": -0.878}, "volume_above_measured_percent": 3.3}], "hybrid functionals": [{"method": "B3LYP", "program": "our DFT code", "caution": "Some of these results are doubtful; see the notes after them.", "values": {"formation energy": -0.983}, "volume_above_measured_percent": 304.9, "vCPU_hours": 1.7, "longest_run": "Our DFT code, B3LYP relaxation (16 atoms, 9 k-points, 19 steps): 3.5 min on 16 vCPUs (AMD EPYC)"}, {"method": "HSE06", "program": "our DFT code", "caution": "Some of these results are doubtful; see the notes after them.", "values": {"formation energy": -0.956}, "volume_above_measured_percent": 29.8, "vCPU_hours": 0.71, "longest_run": "Our DFT code, HSE06 relaxation (16 atoms, 9 k-points, 8 steps): 37 s on 16 vCPUs (AMD EPYC)"}, {"method": "HSE06", "program": "VASP 6.6.1", "caution": "Some of these results are doubtful; see the notes after them.", "values": {"formation energy": -0.953}, "volume_above_measured_percent": 30.8}, {"method": "HSE06+D3", "program": "our DFT code", "values": {"formation energy": -0.905}, "volume_above_measured_percent": -4.1, "vCPU_hours": 0.49, "longest_run": "Our DFT code, HSE06+D3 relaxation (16 atoms, 9 k-points, 6 steps): 39 s on 16 vCPUs (Intel Xeon)"}, {"method": "HSEsol", "program": "our DFT code", "values": {"formation energy": -0.922}, "volume_above_measured_percent": 6.5, "vCPU_hours": 1.2, "longest_run": "Our DFT code, HSEsol relaxation (16 atoms, 9 k-points, 4 steps): 2.8 min on 16 vCPUs (AMD EPYC)"}, {"method": "PBE0", "program": "our DFT code", "caution": "Some of these results are doubtful; see the notes after them.", "values": {"formation energy": -0.963}, "volume_above_measured_percent": 30.5, "vCPU_hours": 0.76, "longest_run": "Our DFT code, PBE0 relaxation (16 atoms, 9 k-points, 8 steps): 48 s on 16 vCPUs (AMD EPYC)"}, {"method": "r²SCAN0", "program": "our DFT code", "values": {"formation energy": -1.021}, "volume_above_measured_percent": 6.6, "vCPU_hours": 0.48, "longest_run": "Our DFT code, r²SCAN0 relaxation (16 atoms, 9 k-points, 4 steps): 45 s on 16 vCPUs (AMD EPYC)"}, {"method": "r²SCANh", "program": "our DFT code", "values": {"formation energy": -0.978}, "volume_above_measured_percent": 6.6, "vCPU_hours": 0.36, "longest_run": "Our DFT code, r²SCANh relaxation (16 atoms, 9 k-points, 4 steps): 22 s on 16 vCPUs (AMD EPYC)"}], "the RPA": [{"method": "RPA", "program": "VASP 6.6.1", "structure_from": "r²SCAN+rVV10", "uncertainty_of_the_calculation": {"formation energy": 0.03, "cohesive energy": 0.05}, "notes": ["The RPA's orbitals, r²SCAN's and not PBEsol's, were chosen here partly because they matched measured energies and volumes slightly better, in tests that may have included this crystal."], "values": {"formation energy": -0.96, "cohesive energy": 2.51}}], "quantum Monte Carlo and coupled clusters": [{"method": "diffusion Monte Carlo", "program": "QMCPACK 4.4.0; Quantum ESPRESSO 7.5", "structure_from": "r²SCAN+rVV10", "uncertainty_of_the_calculation": {"cohesive energy": 0.08}, "notes": ["In our tests, compounds of Ga, Ge, In, Sn, Pb and Bi, whose pseudopotentials have the outer d shell in the core, were bound from 0.5 eV too strongly to 1.2 too weakly for each such atom, so the cohesive energy of GaBr₃ may be off by up to 0.30 eV per atom, beyond its error.", "Spin–orbit coupling, which is left out, lowers the free atoms by about 0.13 eV per atom, by measured or calculated levels, so the cohesive energy of GaBr₃ is too high by up to about that much, here and in a functional alike."], "values": {"cohesive energy": 2.84}}]}, "without_a_value": [{"methods": ["AM05 in VASP"], "why": "It gave no result. The electrons did not reach self-consistency."}, {"methods": ["AFQMC on cohesion"], "why": "Our set-up doesn't run it: Its cell has over 96 electrons to be walked, which is too many for the memory that a run is given here, in the larger basis that a cohesive energy needs."}], "notes_on_the_results": {"notes_on_several_methods": [{"methods": ["BLYP", "revPBE", "RPBE", "revTPSS", "B3LYP"], "note": "Its relaxation moved far from the starting structure, so its bonding may differ from the real crystal's."}, {"methods": ["BLYP", "PBE", "revPBE", "RPBE", "revTPSS", "B3LYP", "HSE06", "PBE0"], "note": "Its layers, chains or molecules are all but unbound in this functional, so its volume probably depends on where the relaxation stopped."}]}}